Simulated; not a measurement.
{"formula": "Tl5Ce2Br12", "space_group": "C2/m", "property": "magnetic ground state among collinear orders", "method": {"name": "r²SCAN+U (U = 1 eV on Ce)", "program": "dft", "known_error": "On oxides and halides of Ce and uranium we have tested it on only two measured magnets, which are too few to give its error."}, "notes": ["The moments are spins alone, and a site's is that within a sphere whose radius is about 0.4 of its atom's shortest bond.", "A label such as Tl1 counts that element's sites, in the structure's order.", "The values with spin–orbit coupling rest on a further run, with no atom moved and the spins started along c. All the others leave it out. A small change in Ce's spin doesn't show that the coupling matters little.", "In our tests on UO₂, CeO₂ and CeF₃, the gap in r²SCAN+U was about 1 to 3 eV too narrow (against the measured gaps in Chen and Kaltsoyannis, J. Phys. Chem. C 126, 11426, 2022; Lukens et al., Chemical Science, 2023; and Itoh et al., Journal of Luminescence, 2009)."], "caution": "Some of these results are doubtful; see the notes after them.", "structure": {"cell": {"a": 17.712, "b": 8.738, "c": 10.14, "beta": 109.66}, "sites": [["Tl", "2a", 0, 0, 0], ["Tl", "4i", 0.2787, 0, 0.1142], ["Tl", "4i", 0.3134, 0, 0.6906], ["Ce", "4h", 0, 0.2545, 0.5], ["Br", "4i", -0.0027, 0, 0.6885], ["Br", "4i", 0.4942, 0, 0.2952], ["Br", "8j", 0.1279, 0.236, 0.0555], ["Br", "8j", 0.1706, 0.2719, 0.595]], "relaxed_in": "r²SCAN+U (U = 1 eV on Ce)", "starting_structure": "a calculated one from the Alexandria database"}, "values": {"magnetic_order": "ferromagnetic", "kind_of_order_is_decided_in_this_method": false, "net_moment_μB_per_formula_unit": 3.0, "magnetisation_T": 0.047, "site_moments_μB": {"Tl1": 0.22, "Ce": 1.01, "Br3": 0.13}, "with_spin_orbit": {"sizes_of_spin_moments_μB": {"Tl": {"from": 0.01, "to": 0.22}, "Ce": 0.99}, "net_spin_moment_μB_per_formula_unit": 0.99}, "without_it_on_the_same_k_points": {"sizes_of_spin_moments_μB": {"Tl": {"from": 0.01, "to": 0.22}, "Ce": 1.01}, "net_spin_moment_μB_per_formula_unit": 3.0}, "list_of_orders": [{"order": "spins opposed in all of the Ce–Ce pairs at 4.29 Å, none at 4.45 Å, half at 8.86 Å and none at 10.14 Å", "energy_meV_per_magnetic_atom": -0.5}, {"order": "spins opposed in none of the Ce–Ce pairs at 4.29 Å, all at 4.45 Å, half at 8.86 Å and all at 10.14 Å", "energy_meV_per_magnetic_atom": -0.5}, {"order": "parallel spins", "energy_meV_per_magnetic_atom": 0}, {"order": "spins opposed in all of the Ce–Ce pairs at 4.29 Å, all at 4.45 Å, all at 8.86 Å and none at 10.14 Å", "energy_meV_per_magnetic_atom": 0.4}]}, "ground_state": {"method": "r²SCAN+U", "program": "dft", "energy_above_hull_meV_per_atom": 96}, "notes_on_the_results": {"notes": ["By their coarse meshes of k-points, the list's energies can be several meV off.", "The lowest orders that were compared lie within 1 meV per magnetic atom of each other, so in this method the crystal would order only below about 10 K, if at all, unless other pairs of spins couple more strongly.", "The crystal's relaxation moved far from the starting structure.", "The magnetic order is undecided, since the lowest states are too close to rank with confidence. One of them has opposed spins and no net moment, and the values are for another.", "This is the lowest state found from 14 collinear starts. The list's distances and energies, per Ce, are from rougher runs with fewer k-points, on the structure relaxed from parallel spins. With the full k-points, and relaxed only where that promised a gain, the best other state lies 0.1 meV per Ce higher. In the rougher runs, an opposed order at −0.5 meV per Ce has a gap in r²SCAN+U that is 0.11 eV wider than parallel spins'. The list leaves out further states, from +0.4 up.", "The electrons with a U may settle in several states, and this is the lowest that a search found in this cell. The moment on Ce is the spin alone, without the orbital moment, which opposes the spin and is usually larger. A run that starts from free atoms' orbitals, with high parallel spins, ends instead in a metal. That lies 5 meV per atom above the lowest state that a search of the orbitals finds, with both on a starting guess that a learned potential had relaxed and DFT hadn't."]}}